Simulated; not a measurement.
{"fragment": "RhCl3", "formula": "RhCl3", "covered_by": "Si*, 20 in the cell, or 12.6 a nm²", "face": "MnP-type RhSi(011)", "about": "Part of a network of reactions for the thermal atomic layer deposition of RhSi on itself. The slab was cut from the crystal at rev-vdW-DF2's lattice (a = 5.570, b = 3.107, c = 6.393 Å), and is 7.0 Å thick, with its lowest 50% of atoms held and Si outermost. In rev-vdW-DF2 it had the lowest surface energy of 38 endings of 9 low-index faces that aren't polar, each in its smallest cell, at chemical potentials midway between those of the film's equilibria with its two neighbouring solids. In rev-vdW-DF2's tests of this slab with Cl, CO and an adatom, a finer k-mesh than the energies' moved an energy of adsorption by up to 0.02 eV (1.2%), and more held layers by 0.05 eV (3.8%), where the percentages are of those energies' mean size. The film is taken to be this form of the crystal, though it may grow in another, or be amorphous.", "method": "Plane-wave PAW DFT in our DFT code. rev-vdW-DF2 made the structures and vibrations, from starts that learned potentials proposed, and r²SCAN+rVV10, optB88-vdW and RPBE are single points on those structures. optB88-vdW is close kin to rev-vdW-DF2, so their agreement shows little. RPBE has no dispersion, so it binds large fragments too weakly, to the slab and to each other. A star marks what is adsorbed. Energies are electronic, with no zero-point energy unless they say so. PET-MAD ran with D3 dispersion. The slab is Rh48Si48, with its lowest 48 atoms held, in a cell of 1.58 nm² by 25 Å, with a dipole correction. Its k-mesh is 2×2 shifted for structures and 2×2 shifted for energies, which are extrapolated from a Gaussian smearing of 0.2 eV. Each energy had a search for lower electronic states. rev-vdW-DF2's also tested for a magnet, and the other methods have spin only where it found one. In a bond or a structure the slab's atoms are marked (s) and the layer's (l), and z is from the slab's highest atom under the layer alone. Atoms count as bonded within 1.22 times the sum of their covalent radii plus 0.1 Å, and hollows of different stacking aren't told apart. Wavenumbers are with the slab held still, so by the reduced mass the stretch of a bond to one of its atoms is too low, by up to about half where that atom is much the lighter. The layer is held still too, so the stretch of a heavy atom's bond to one of its light atoms can be several times too low. The layer serves as the surface. Its atoms stay near their places in the lowest arrangement found in which all touch the slab, and none of the slab's moves by over about 1.8 Å. Each energy is taken against that layer alone. Whatever the equation names is added to the whole layer. Whether such a layer would form, or last at a process's temperature, isn't tested here.", "the_layer_alone_in_rev-vdW-DF2": {"copies_by_their_bonds": {"Si to 2 Rh and 1 Si": 8, "Si to 1 Rh and 1 Si": 7, "Si to 1 Si": 3, "Si to 2 Rh": 1, "Si to 1 Rh and 2 Si": 1}, "contacts_of_bonding_length_between_copies": {"Si–Si": 27}}, "known_errors": ["Against 9 binding energies of H, O and small molecules on Ru, Rh and Ir, derived from measurements, the mean absolute error was 0.33 eV (29% of the mean size) in rev-vdW-DF2, 0.49 (43%) in r²SCAN+rVV10, 0.33 (29%) in optB88-vdW and 0.29 (25%) in RPBE. In rev-vdW-DF2, all of them were too strong. RPBE's error is mostly that of NH₃ and two alkanes, which it binds too weakly or not at all. In rev-vdW-DF2, 7 differences between them of over 0.2 eV (0.61 on average) were 25% off, and 100% had the right sign. So rev-vdW-DF2 missed our pass mark (0.2 eV and 25%, with differences under 50% off and 85% right in sign). Trends between faces are barely tested. No measured case had a halogen, a precursor or a large ligand, or was on Mo or a compound.", "In all 26 whole reactions that were checked against tabulated enthalpies (of metal halides, carbonyls and RuO₄), all four methods put the way from the gaseous precursor to the film too far uphill, by a mean 1.6 to 1.9 eV a molecule (47% to 57% of the mean size). Their spread doesn't show this error, and how it's shared among the steps is unknown.", "That check is of clean faces. Among spectators only two values were checked, water's binding among O on Ru and CO's barrier to burning among O on Rh (with 0.44 of a layer, against the measured 0.5), and the mean absolute error was 0.18 eV (20% of the mean size) in rev-vdW-DF2, 0.33 (37%) in r²SCAN+rVV10, 0.18 (21%) in optB88-vdW and 0.27 (30%) in RPBE. These are too few for a pass.", "A lower arrangement may exist. A fragment that is no step's reactant has seldom had such a start.", "Of 161 random states and tops on covered faces, a search twice as long from another seed found one lower by over 0.1 eV for 29 (18%), by 1.12 eV at most, and only a higher one for 25. It found one for 1 of the 2 that had none.", "In 14 random cases with no spin in the narrower cells, VASP's r²SCAN+rVV10 gave the saddles' heights over their two ends within 0.008 eV of this program's on average (1.0% of their mean size), and 0.04 eV at worst."], "search": "The learned potential PET-MAD relaxed 112 starts, and then 64 changes to the lowest. The starts brought the free molecule down onto the layer, and as that could bond its centre to the surface, 48 more were docked. Another learned potential relaxed the lowest again, with more starts. DFT relaxed 2 of the proposed structures.", "reaction": "RhCl3(g) → RhCl3*", "its_energy_eV": {"covered": {"rev-vdW-DF2": -6.04, "r²SCAN+rVV10": -6.32, "optB88-vdW": -6.02, "RPBE": -4.47, "range": "1.85 eV, 32% of their mean size (0.30 eV without RPBE)", "signs": "agree"}}, "in_rev-vdW-DF2": {"bonded": "Rh to 1 Rh and 3 Si; Cl to 1 Si (×2)", "bonds_to_the_slab_Å": {"Rh1–Si(l)": [2.24, 2.31, 2.41], "Rh1–Rh(s)": [3.02], "Cl2–Si(l)": [2.18], "Cl4–Si(s)": [2.23]}, "own_bonds_Å": {"Rh1–Cl2": 2.73, "Rh1–Cl3": 2.35, "Rh1–Cl4": 2.69}, "bader_charge_e": -2.4, "bader_charges_e": {"Rh1": -0.58, "Cl2": -0.64, "Cl3": -0.49, "Cl4": -0.69}, "work_function_eV": {"the_layer_alone": 4.66, "with_it": 5.06}, "structure_Å": "Rh1 0.00 0.00 2.17; Cl2 1.55 1.49 3.85; Cl3 -1.34 -1.01 3.82; Cl4 1.95 -1.85 2.20; Rh(s) 0.92 0.64 -0.63; Si(l) -1.58 -1.17 0.96; Si(l) -1.06 1.71 1.19; Si(l) 1.90 1.41 1.69; Si(s) 1.68 -1.57 0.00"}, "notes": ["So that value says nothing of the layer's effect, and isn't given."], "doubts": ["Some of these results are doubtful; see the notes after them."], "notes_on_the_results": {"doubts": ["RhCl3* moves an atom of the slab or the layer by 1.42 Å, so it doesn't simply lie on the face as that was cut.", "On PET-MAD 75 of 112 starts of RhCl3* broke up, so it may split as it lands. Its state is only the lowest that stayed whole."]}, "run_times": ["a search for a fragment's layers with the learned potential PET-MAD (132 atoms): 6,828 s on 16 vCPUs (AMD EPYC).", "anneals by molecular dynamics, and relaxations with a learned potential, and not DFT (116 atoms): 104 s on one shared H100.", "relaxations with a learned potential, and not DFT, 2 runs (116 to 120 atoms): 1 to 22 s each on one shared H100.", "rev-vdW-DF2 relaxation of a slab in our DFT code, 7 runs (116 to 120 atoms): 104 to 279 s each on 16 vCPUs (AMD EPYC, Intel Xeon).", "rev-vdW-DF2 single point on a slab in our DFT code, with a search for lower electronic states, 4 runs (116 to 120 atoms): 42 to 400 s each on 16 vCPUs (AMD EPYC, Intel Xeon).", "a search for a fragment's poses with the learned potential PET-MAD (120 atoms): 1,788 s on 16 vCPUs (Intel Xeon).", "r²SCAN+rVV10 single point on a slab in our DFT code, with a search for lower electronic states, 2 runs (116 to 120 atoms): 231 to 243 s each on 16 vCPUs (AMD EPYC, Intel Xeon).", "optB88-vdW single point on a slab in our DFT code, with a search for lower electronic states, 2 runs (116 to 120 atoms): 49 to 58 s each on 16 vCPUs (AMD EPYC, Intel Xeon).", "RPBE single point on a slab in our DFT code, with a search for lower electronic states, 2 runs (116 to 120 atoms): 36 to 78 s each on 16 vCPUs (AMD EPYC, Intel Xeon).", "rev-vdW-DF2 force constants of an adsorbate by finite differences in our DFT code (120 atoms): 1,217 s on 16 vCPUs (Intel Xeon)."]}